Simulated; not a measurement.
{"formula": "CrFe3B2", "space_group": "Fmm2", "property": "magnetic ground state among collinear orders", "method": {"name": "r²SCAN", "program": "dft", "known_error": "On metals of V to Ni other than oxides and halides in our tests, it told rightly whether a magnet has a net moment or is an antiferromagnet in 82 of 96, made strong magnets' net moments 14% too large on average, and gave moments to 13 of 22 that have no magnetic order. Its competing phases and elements may have used any of our builds. Put on one zero, their energies agreed within 0.13 meV per atom in nine of ten, but about one magnetic run in fifty ended in another state."}, "notes": ["The moments are spins alone, and a site's is that within a sphere whose radius is about 0.4 of its atom's shortest bond.", "A label such as Fe1 counts that element's sites, in the structure's order.", "Moments that are too large can reverse the polarisation's sign, as they do in iron.", "r²SCAN puts the magnetic metals Cr, Fe and Co too low in energy beside many of their compounds, so one that has been made can seem unstable, most of all where that element is among its competing phases.", "In our tests r²SCAN made most magnetic metals' net moments too large, a few by over half. A weak moment can be several times too large, and even a large one may not be real."], "caution": "Some of these results are doubtful; see the notes after them.", "values": {"magnetic_order": "ferromagnetic", "kind_of_order_is_decided_in_this_method": true, "net_moment_μB_per_formula_unit": 7.27, "magnetisation_T": 1.54, "site_moments_μB": {"Cr": 0.55, "Fe1": 2.16, "Fe2": 2.46, "B": -0.13}, "spin_polarisation_at_fermi_level_percent": -27, "list_of_orders": [{"order": "parallel spins", "energy_meV_per_magnetic_atom": 0}, {"order": "spins opposed in 1/3 of the Cr–Fe1 pairs at 2.42 Å, none of the Fe2–Fe2 pairs at 2.43 Å and none of the Cr–Fe2 pairs at 2.68 Å (0.4 μB on Cr)", "energy_meV_per_magnetic_atom": 32}, {"order": "spins opposed in 1/3 of the Cr–Fe1 pairs at 2.42 Å, none of the Fe2–Fe2 pairs at 2.43 Å and all of the Cr–Fe2 pairs at 2.68 Å (0.3 μB on Cr)", "energy_meV_per_magnetic_atom": 44}, {"order": "spins opposed in all of the Cr–Fe1 pairs at 2.42 Å, none of the Fe2–Fe2 pairs at 2.43 Å and none of the Cr–Fe2 pairs at 2.68 Å (0.9 μB on Cr)", "energy_meV_per_magnetic_atom": 77}]}, "structure": {"cell": {"a": 4.225, "b": 7.243, "c": 7.203}, "sites": [["Cr", "4a", 0, 0, 0], ["Fe", "4a", 0, 0, 0.3356], ["Fe", "8c", 0, 0.1675, 0.6688], ["B", "8b", 0.25, 0.25, 0.42]], "relaxed_in": "r²SCAN", "starting_structure": "a calculated one from the Materials Project"}, "ground_state": {"method": "r²SCAN", "program": "dft", "energy_above_hull_meV_per_atom": 95}, "notes_on_the_results": {"notes": ["By their coarse meshes of k-points, the list's energies can be several meV off.", "The polarisation is averaged over about 0.1 eV, and is negative since it favours the minority spin.", "This is the lowest state found from 22 collinear starts. The list's distances and energies, per Cr or Fe atom, are from rougher runs with fewer k-points, on the structure relaxed from parallel spins. With the two compared states relaxed and with the full k-points, the best other state lies 19.5 meV per Cr or Fe atom higher. The list leaves out further states, from +67 up.", "The best other state, which lay at +32 meV per Cr or Fe atom in the rougher runs, has relaxed into a structure that differs from the ground state's by a strain of up to 1.7% and shifts of up to 0.05 Å. A start with parallel spins that is relaxed from there reaches no clearly lower form."]}}